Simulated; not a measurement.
{"series": "dmap* → CH3N(CH2)CH2CH(CH3)O* + H* (dmap is 1-dimethylamino-2-propoxide, C5H12NO), on the clean faces of conductors", "what_changes": "the face", "about": "These values are gathered from the members' own records, and the series may have further members that aren't given here. A pair of members is compared in the methods that have both. The methods disagree on it if two put it in opposite orders, each by more than any stated margin, and it's otherwise too close to tell if one is within that margin. Signs are counted likewise. A percentage is null where the mean size is within the margin. Agreement between methods doesn't show that they're right.", "quantities": [{"quantity": "the reaction's energy, in eV", "methods_and_checks": ["Plane-wave PAW DFT. rev-vdW-DF2 made the structures and vibrations, from starts that learned potentials proposed, and r²SCAN+rVV10, optB88-vdW and RPBE are single points on those structures. optB88-vdW is close kin to rev-vdW-DF2, so their agreement shows little, and RPBE has no dispersion, so it binds large fragments too weakly. A star marks what is adsorbed. Each fragment is alone in its cell on a clean face, where a film that grows is crowded and rough. Energies are electronic, with no zero-point energy unless they say so. Against 9 binding energies of H, O and small molecules on Ru, Rh and Ir, derived from measurements, the mean absolute error was 0.33 eV (29% of the mean size) in rev-vdW-DF2, 0.49 (43%) in r²SCAN+rVV10, 0.33 (29%) in optB88-vdW and 0.29 (25%) in RPBE. In rev-vdW-DF2, all of them were too strong. RPBE's error is mostly that of NH₃ and two alkanes, which it binds too weakly or not at all. In rev-vdW-DF2, 7 differences between them of over 0.2 eV (0.61 on average) were 25% off, and 100% had the right sign. So rev-vdW-DF2 missed our pass mark (0.2 eV and 25%, with differences under 50% off and 85% right in sign). Trends between faces are barely tested. No measured case had a halogen, a precursor or a large ligand, or was on Mo or a compound."], "members": [{"member": "Ni(111)", "rev-vdW-DF2": 0.04, "r²SCAN+rVV10": 0.11, "optB88-vdW": 0.13, "RPBE": 0.28}, {"member": "δ-Ni₂Si(100)", "rev-vdW-DF2": 0.41, "r²SCAN+rVV10": 0.38, "optB88-vdW": 0.51, "RPBE": 0.53}, {"member": "θ-CuAl₂(101)", "note": "CH3N(CH2)CH2CH(CH3)O* moves an atom of the slab by 0.8 Å, so it doesn't simply lie on the face as that was cut.", "rev-vdW-DF2": 0.52, "r²SCAN+rVV10": 0.41, "optB88-vdW": 0.52, "RPBE": 0.57}], "agreement": {"margin": 0.05, "all methods but RPBE": {"on_each_member's_sign": {"agree": 2, "disagree": 0, "too_close_to_tell": 1}, "on_each_pair's_order": {"agree": 2, "disagree": 0, "too_close_to_tell": 1}}, "all methods": {"on_each_member's_sign": {"agree": 2, "disagree": 0, "too_close_to_tell": 1}, "on_each_pair's_order": {"agree": 2, "disagree": 0, "too_close_to_tell": 1}}, "r²SCAN+rVV10 against rev-vdW-DF2": {"on_each_member's_sign": {"agree": 2, "disagree": 0, "too_close_to_tell": 1}, "on_each_pair's_order": {"agree": 2, "disagree": 0, "too_close_to_tell": 1}, "mean_difference": -0.0233, "mean_absolute_difference_as_percent_of_the_mean_size": 21.6, "mean_absolute_difference_in_changes_between_members_as_percent_of_their_mean_size": 37.5}, "optB88-vdW against rev-vdW-DF2": {"on_each_member's_sign": {"agree": 2, "disagree": 0, "too_close_to_tell": 1}, "on_each_pair's_order": {"agree": 2, "disagree": 0, "too_close_to_tell": 1}, "mean_difference": 0.0633, "mean_absolute_difference_as_percent_of_the_mean_size": 19.6, "mean_absolute_difference_in_changes_between_members_as_percent_of_their_mean_size": 20.8}, "RPBE against rev-vdW-DF2": {"on_each_member's_sign": {"agree": 2, "disagree": 0, "too_close_to_tell": 1}, "on_each_pair's_order": {"agree": 2, "disagree": 0, "too_close_to_tell": 1}, "mean_difference": 0.137, "mean_absolute_difference_as_percent_of_the_mean_size": 42.3, "mean_absolute_difference_in_changes_between_members_as_percent_of_their_mean_size": 39.6}}}, {"quantity": "the barrier, as the rise from the reactants to the highest of them, the top and the products, in eV", "methods_and_checks": ["Plane-wave PAW DFT. rev-vdW-DF2 made the structures and vibrations, from starts that learned potentials proposed, and r²SCAN+rVV10, optB88-vdW and RPBE are single points on those structures. optB88-vdW is close kin to rev-vdW-DF2, so their agreement shows little, and RPBE has no dispersion, so it binds large fragments too weakly. A star marks what is adsorbed. Each fragment is alone in its cell on a clean face, where a film that grows is crowded and rough. Energies are electronic, with no zero-point energy unless they say so. Against 15 barriers of small molecules on Ru, Rh, Ir and NiAl, derived from measurements (three are those of functionals that match molecular beams, one of them RPBE), the mean absolute error was 0.41 eV (46% of the mean size) in rev-vdW-DF2, 0.50 (55%) in r²SCAN+rVV10, 0.35 (39%) in optB88-vdW and 0.16 (18%) in RPBE. On average rev-vdW-DF2 put the 7 from the gas 0.56 eV (77%) too low, the 5 splittings on the surface 0.29 eV (31%) too low and the 3 recombinations 0.28 eV (22%) too high. In rev-vdW-DF2, 29 differences between them of over 0.2 eV (0.87 on average) were 58% off, and 86% had the right sign. So rev-vdW-DF2 missed our pass mark (0.2 eV and 25%, with differences under 50% off and 85% right in sign). RPBE met it. Trends between faces are barely tested. No measured case had a halogen, a precursor or a large ligand, or was on Mo or a silicide."], "members": [{"member": "Ni(111)", "rev-vdW-DF2": 0.88, "r²SCAN+rVV10": 0.9, "optB88-vdW": 0.99, "RPBE": 1.08}, {"member": "δ-Ni₂Si(100)", "rev-vdW-DF2": 1.04, "r²SCAN+rVV10": 1.0, "optB88-vdW": 1.12, "RPBE": 1.17}, {"member": "θ-CuAl₂(101)", "note": "CH3N(CH2)CH2CH(CH3)O* moves an atom of the slab by 0.8 Å, so it doesn't simply lie on the face as that was cut.", "rev-vdW-DF2": 1.68, "r²SCAN+rVV10": 1.48, "optB88-vdW": 1.79, "RPBE": 1.87}], "agreement": {"margin": 0.05, "all methods but RPBE": {"on_each_member's_sign": {"agree": 3, "disagree": 0}, "on_each_pair's_order": {"agree": 3, "disagree": 0}}, "all methods": {"on_each_member's_sign": {"agree": 3, "disagree": 0}, "on_each_pair's_order": {"agree": 3, "disagree": 0}}, "r²SCAN+rVV10 against rev-vdW-DF2": {"on_each_member's_sign": {"agree": 3, "disagree": 0}, "on_each_pair's_order": {"agree": 3, "disagree": 0}, "mean_difference": -0.0733, "mean_absolute_difference_as_percent_of_the_mean_size": 7.2, "mean_absolute_difference_in_changes_between_members_as_percent_of_their_mean_size": 27.5}, "optB88-vdW against rev-vdW-DF2": {"on_each_member's_sign": {"agree": 3, "disagree": 0}, "on_each_pair's_order": {"agree": 3, "disagree": 0}, "mean_difference": 0.1, "mean_absolute_difference_as_percent_of_the_mean_size": 8.3, "mean_absolute_difference_in_changes_between_members_as_percent_of_their_mean_size": 3.8}, "RPBE against rev-vdW-DF2": {"on_each_member's_sign": {"agree": 3, "disagree": 0}, "on_each_pair's_order": {"agree": 3, "disagree": 0}, "mean_difference": 0.173, "mean_absolute_difference_as_percent_of_the_mean_size": 14.4, "mean_absolute_difference_in_changes_between_members_as_percent_of_their_mean_size": 8.8}}}]}